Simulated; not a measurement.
{"formula": "Sc2S3", "space_group": "P-1", "property": "point defect", "of": {"defect": "interstitial H"}, "method": {"name": "HSE06 supercell at one k-point, with the atoms held where r²SCAN left them after a search in PBEsol, and corrected for its size", "program": "VASP 6.6.1, with our DFT code for the band gap and the permittivities, and pydefect 0.10.1 for the correction", "known_error": "Hydrogen's levels were 0.09 eV from measured ones on average in eight semiconductors."}, "notes": ["Charges from +1 to −1 were calculated, in a supercell of 60 atoms whose images lie 11.1 Å apart. There, at one mean-value k-point, away from Γ, VASP relaxed twelve defect structures with PBEsol, and then, with r²SCAN, the best at each charge that the defect held. A relaxation stops, often at its first step in the second functional, once it is predicted to gain under 4 meV more in the first or 8 meV in the second, and that gain is counted. One that runs out of steps may have up to 50 meV left. The size correction (after Kumagai and Oba) uses a static permittivity of 19 to 20 by axis.", "Only its likeliest places were calculated, so a lower one may have been missed. Only the nearest neighbours are listed, so longer bonds may be left out.", "The remaining notes are on the crystal's structure and ground state.", "The gap in r²SCAN is typically 20 to 30% too narrow, by our tests."], "caution": "The crystal's structure or ground state is in some doubt; see the notes after the results.", "values": {"host_band_gap_eV": 2.23, "stable_charges": [1, -1], "transition_levels": [{"charges": "+1/-1", "above_valence_band_eV": 1.94, "below_conduction_band_eV": 0.29}]}, "structure": {"cell": {"a": 6.41, "b": 6.409, "c": 12.266, "alpha": 79.98, "beta": 85.02, "gamma": 60.04}, "sites": [["Sc", "1a", 0, 0, 0], ["Sc", "1g", 0, 0.5, 0.5], ["Sc", "2i", 0.3324, 0.3327, 0], ["Sc", "2i", 0.3329, 0.8409, 0.4778], ["Sc", "2i", 0.3349, 0.7474, 0.7531], ["S", "2i", 0.0086, 0.7069, 0.8806], ["S", "2i", 0.0258, 0.1134, 0.6186], ["S", "2i", 0.3214, 0.4858, 0.6185], ["S", "2i", 0.3335, 0.0309, 0.8806], ["S", "2i", 0.343, 0.6171, 0.1213], ["S", "2i", 0.3467, 0.218, 0.3815]], "relaxed_in": "r²SCAN", "starting_structure": "a guess, made by putting other elements into another crystal's structure, and relaxing or resizing it with learned potentials"}, "ground_state": {"method": "r²SCAN", "program": "our DFT code", "energy_above_hull_meV_per_atom": 12, "magnetic_order": "none"}, "notes_on_the_results": {"notes": ["VASP then ran HSE06 on three of the defect's structures and on the perfect cell, with the atoms held. Those are the states that were stable in r²SCAN or might become so, and the hybrid hasn't tested any other charge. The valence-band top is the perfect cell's highest level, moved by r²SCAN's step from its k-point to the true top, and the gap of 2.2 eV is HSE06's by our DFT code.", "As the Fermi level rises through the gap, the defect's charge goes from +1 to −1. (+1/−1) lies 1.94 eV above the valence-band top and 0.29 eV below the conduction-band bottom. It takes more than one electron at once (negative U), and there the charge 0 lies 0.25 eV higher by a hydrogen-like estimate.", "Counting from the valence-band top, the study from r²SCAN's energies, in the same gap, has (+1/−1) at 1.83 eV.", "At a charge of +1, it has 1 S at 1.34 Å. At a charge of −1, it has 3 Sc at 1.99 to 2.02 Å and 1 S at 2.34 Å.", "The remaining notes are on the crystal's structure and ground state.", "The crystal lies 12 meV per atom above another structure of this formula, one from the Materials Project in space group Fddd."]}, "run_times": {"this_property": ["Our DFT code, r²SCAN single point (20 atoms, 24 k-points): 12 s on 4 vCPUs (AMD EPYC).", "Our DFT code, HSE06 single point with band energies (20 atoms, 30 k-points, bands at 5 k-points): 3.9 min on 32 vCPUs (AMD EPYC).", "Our DFT code, r²SCAN single point with band energies (20 atoms, 60 k-points, bands at 4 k-points): 14 s on 16 vCPUs (AMD EPYC).", "Our DFT code, r²SCAN DFPT Γ-point phonons, permittivity and Born charges with their ground state (20 atoms, 40 k-points, further k-points of its own for the field's response): 1.8 min on 16 vCPUs (AMD EPYC).", "pydefect, finite-size charge corrections, 14 runs: 2 to 3 s each on 4 vCPUs, summing to 36 s.", "Its runs, timed or not, include those on the perfect crystal, and the semilocal search for the defect's structures."]}}